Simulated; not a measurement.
{"formula": "Ba2Nb5O9", "space_group": "P4/mmm", "property": "lattice thermal conductivity", "of": {"temperature_K": 600}, "method": {"name": "the phonons' Boltzmann equation with three-phonon, four-phonon and isotope scattering but none by electrons, and wave-like tunnelling between branches, on forces from r²SCAN", "program": "The DFT code, phono3py 4.13 and FourPhonon 1.3, with our own scripts for the force constants", "known_error": "In our test on six metals, against the lattice's part in published calculations that have the electrons' scattering, three came within 15% and three were about 2 to 4 times too high, and four carbides and nitrides that we checked for their high values were 4 to 9 times too high."}, "notes": ["The conductivity is a mean over directions, for the perfect lattice as it is at 0 K, whether or not that survives to this temperature.", "The force constants were fitted to the forces in 68 randomly displaced supercells, without the long-range forces of Born charges, which need a gap.", "In r²SCAN the crystal has no gap, or one of under 0.1 eV. Heat that electrons carry, which is most of a good metal's, is left out, and so is their scattering of phonons. In our test, InAs, InSb and black phosphorus, whose calculated gaps are under 0.1 eV, came within 13% of their measured conductivities. Cu, TiC and θ-TaN came within 15% of the lattice's part in published calculations that have that scattering, but W was 4 times as high. Al was about 2 to 3.5 times as high as published even without it.", "The strongest bonds set the cubic forces' share, which says little of a loosely held atom.", "The carriers' medians are weighted by the heat that each mode carries, and that of the free path needn't be the product of the other two. These medians follow whichever modes still carry the heat, so more scattering can raise them.", "Branches are counted from the lowest at each wavevector.", "The phonons' mesh has 605 wavevectors, and a listed mode's share of the heat is that of all its equivalent wavevectors together. The modes nearest Γ also stand for the longer waves that the mesh misses, so their shares, and those of the lowest frequencies, depend on the mesh.", "Tunnelling between branches is in the conductivity, and is left out of the shares of the heat and of the medians. Tunnelling isn't calculated again for any figure in grains, with one isotope or without four-phonon scattering.", "The grains' walls are taken to scatter every phonon.", "The heat capacity and the diffusivity too are the vibrations' alone.", "The supercells' electrons are smeared by 0.2 eV, which weakens any anomaly that comes from the Fermi surface.", "Wavevectors q are in the reciprocal axes of the conventional cell."], "structure": {"cell": {"a": 4.179, "c": 12.246}, "sites": [["Ba", "2g", 0, 0, 0.1682], ["Nb", "1c", 0.5, 0.5, 0], ["Nb", "2e", 0, 0.5, 0.5], ["Nb", "2h", 0.5, 0.5, 0.337], ["O", "1b", 0, 0, 0.5], ["O", "2f", 0, 0.5, 0], ["O", "2h", 0.5, 0.5, 0.1607], ["O", "4i", 0, 0.5, 0.3273]], "relaxed_in": "r²SCAN", "starting_structure": "a measured one from the Crystallography Open Database"}, "values": {"conductivity_W_per_m_K": 4.7, "conductivity_by_axis_W_per_m_K": {"a": 5.5, "b": 5.5, "c": 2.9}, "isotopically_pure_conductivity_W_per_m_K": 4.7, "conductivity_in_100_nm_grains_W_per_m_K": 3.7, "lattice_thermal_diffusivity_mm2_per_s": 1.6, "isochoric_heat_capacity_MJ_per_m3_K": 2.92, "heat_carriers": {"median_free_path_nm": 10, "median_speed_km_per_s": 3.1, "median_lifetime_ps": 3.8, "percent_of_heat_capacity_that_carries_half_the_heat": 1.9}, "frequency_below_which_heat_is_carried_cm-1": {"50%": 105, "90%": 376}, "percent_of_heat_by_frequency_cm-1": {"0 to 100": 50, "100 to 200": 21, "200 to 300": 16, "300 to 400": 5, "400 to 500": 1, "500 to 600": 6, "over 600": 2}, "percent_of_heat_by_branch": {"1": 18, "2": 14, "3": 13, "4": 2, "5": 2, "6": 1, "7 to 48": 50}, "modes_that_carry_the_most_heat": [{"branch": 1, "at": "q = (1/11, 0, 1/5)", "equivalent_wavevectors": 8, "frequency_cm-1": 35, "speed_km_per_s": 3.7, "lifetime_ps": 28, "percent_of_heat": 3.7}, {"branch": 3, "at": "q = (0, 0, 1/5)", "equivalent_wavevectors": 2, "frequency_cm-1": 36, "speed_km_per_s": 6.4, "lifetime_ps": 42, "percent_of_heat": 3.5}, {"branch": 2, "at": "q = (1/11, 0, 0)", "equivalent_wavevectors": 4, "frequency_cm-1": 28, "speed_km_per_s": 3.8, "lifetime_ps": 39, "percent_of_heat": 3.5}, {"branch": 3, "at": "q = (1/11, 0, 1/5)", "equivalent_wavevectors": 8, "frequency_cm-1": 61, "speed_km_per_s": 5.7, "lifetime_ps": 10, "percent_of_heat": 3.2}, {"branch": 1, "at": "q = (1/11, 0, 0)", "equivalent_wavevectors": 4, "frequency_cm-1": 27, "speed_km_per_s": 3.7, "lifetime_ps": 35, "percent_of_heat": 3.0}, {"branch": 3, "at": "q = (1/11, 0, 0)", "equivalent_wavevectors": 4, "frequency_cm-1": 53, "speed_km_per_s": 6.2, "lifetime_ps": 11, "percent_of_heat": 2.7}, {"branch": 2, "at": "q = (1/11, 0, 1/5)", "equivalent_wavevectors": 8, "frequency_cm-1": 37, "speed_km_per_s": 3.7, "lifetime_ps": 20, "percent_of_heat": 2.5}, {"branch": 1, "at": "q = (1/11, 1/11, 0)", "equivalent_wavevectors": 4, "frequency_cm-1": 39, "speed_km_per_s": 3.6, "lifetime_ps": 23, "percent_of_heat": 1.5}], "heat_capacity_weighted_anharmonic_linewidth_percent_of_frequency": 2.8, "cubic_forces_at_classical_thermal_displacements_percent_of_harmonic": 20, "four_phonon_percent_of_heat_carrying_phonons_scattering": 11, "tunnelling_percent_of_conductivity": 8}, "ground_state": {"method": "r²SCAN", "program": "dft", "energy_above_hull_meV_per_atom": 0, "magnetic_order": "none"}, "notes_on_the_results": {"notes": ["The conductivity would be 16% higher without four-phonon scattering, and unchanged in the relaxation-time approximation.", "Our own correction for the longest sound waves, which phono3py's mesh samples poorly, gives 10% of the conductivity.", "A separate calculation of its harmonic spectrum, by frozen waves, found no imaginary mode at its own wavevectors."]}, "run_times": {"this_property": ["Drawing of randomly displaced supercells: 1 s on 4 vCPUs (Intel Xeon).", "r²SCAN single point, 72 runs: from 20 s (48 atoms, 24 k-points) to 4.8 min (80 atoms, 48 k-points) on 16 vCPUs, summing to 83 min.", "phono3py and FourPhonon, phonon Boltzmann transport with three-phonon scattering and randomly sampled four-phonon processes, after a fit of force constants to given forces (16 atoms, 605 three-phonon q-points): 4.7 min on 16 vCPUs (AMD EPYC).", "Together these used 23 vCPU-hours."]}}